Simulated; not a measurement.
{"formula": "ZnInGaTe2Se2", "space_group": "P1", "property": "lattice thermal conductivity", "of": {"temperature_K": 600}, "method": {"name": "the phonons' Boltzmann equation with three-phonon, four-phonon and isotope scattering, and wave-like tunnelling between branches, on forces from r²SCAN+rVV10", "program": "The DFT code, phono3py 4.13 and FourPhonon 1.3, with our own scripts for the force constants", "known_error": "In our test of r²SCAN near 300 K on 44 crystals that are bonded in three dimensions, it lay typically 13% above single crystals' measured values and 50% above polycrystals', and one in ten was off by a factor of 2."}, "notes": ["In and Ga are ordered here on sites with like surroundings, over which a real sample may mix them at random. The conductivity is the ordered model's. Scattering by disorder is left out, so the disordered alloy's may be several times lower, above all where it mixes unlike masses.", "The conductivity is a mean over directions, for the perfect lattice as it is at 0 K, whether or not that survives to this temperature.", "The force constants were fitted to the forces in 296 randomly displaced supercells, with Born charges found by perturbation theory with r²SCAN.", "The strongest bonds set the cubic forces' share, which says little of a loosely held atom.", "The carriers' medians are weighted by the heat that each mode carries, and that of the free path needn't be the product of the other two. These medians follow whichever modes still carry the heat, so more scattering can raise them.", "Branches are counted from the lowest at each wavevector.", "The phonons' mesh has 1,573 wavevectors, and a listed mode's share of the heat is that of all its equivalent wavevectors together. The modes nearest Γ also stand for the longer waves that the mesh misses, so their shares, and those of the lowest frequencies, depend on the mesh. The four-phonon rates are sampled at random, so the lifetime and share of a mode that is scattered mostly that way can be far off.", "Tunnelling between branches is in the conductivity, and is left out of the shares of the heat and of the medians.", "An element's sites are numbered in the order in which the structure lists them.", "Wavevectors q are in the reciprocal axes of the conventional cell.", "The values leave out spin–orbit coupling.", "The remaining notes are on the crystal's structure and ground state.", "The gap in r²SCAN+rVV10 is typically 20 to 30% too narrow, by our tests.", "With spin–orbit coupling a gap in r²SCAN+rVV10 is usually too narrow, so it needn't be nearer the real one than the gap without."], "values": {"conductivity_W_per_m_K": 2.4, "conductivity_by_axis_W_per_m_K": {"a": 2.1, "b": 2.2, "c": 2.7}, "principal_conductivities_W_per_m_K": [2.1, 2.2, 2.9], "isotopically_pure_conductivity_W_per_m_K": 2.4, "conductivity_in_100_nm_grains_W_per_m_K": 1.5, "conductivity_by_axis_within_one_100_nm_grain_W_per_m_K": {"a": 1.3, "b": 1.4, "c": 1.8}, "frequency_below_which_heat_is_carried_in_100_nm_grains_cm-1": {"50%": 36, "90%": 68}, "percent_of_heat_by_the_lowest_three_branches_in_100_nm_grains": 83, "lattice_thermal_diffusivity_mm2_per_s": 1.7, "isochoric_heat_capacity_MJ_per_m3_K": 1.43, "heat_carriers": {"median_free_path_nm": 47, "median_speed_km_per_s": 1.9, "median_lifetime_ps": 22, "percent_of_heat_capacity_that_carries_half_the_heat": 0.88}, "frequency_below_which_heat_is_carried_cm-1": {"50%": 31, "90%": 57}, "percent_of_heat_by_frequency_cm-1": {"0 to 10": 6, "10 to 20": 23, "20 to 30": 20, "30 to 40": 24, "40 to 50": 14, "50 to 60": 5, "60 to 70": 3, "70 to 80": 2, "over 80": 3}, "percent_of_heat_by_branch": {"1": 35, "2": 28, "3": 25, "4": 2, "5": 2, "6": 2, "7 to 21": 5}, "modes_that_carry_the_most_heat": [{"branch": 1, "at": "q = (0, 1/11, 0)", "equivalent_wavevectors": 2, "frequency_cm-1": 10, "speed_km_per_s": 2.4, "lifetime_ps": 130, "percent_of_heat": 1.7}, {"branch": 1, "at": "q = (1/13, 0, −1/11)", "equivalent_wavevectors": 2, "frequency_cm-1": 8, "speed_km_per_s": 1.8, "lifetime_ps": 260, "percent_of_heat": 1.6}, {"branch": 1, "at": "q = (1/13, 0, 0)", "equivalent_wavevectors": 2, "frequency_cm-1": 8, "speed_km_per_s": 2.2, "lifetime_ps": 180, "percent_of_heat": 1.6}, {"branch": 3, "at": "q = (0, 1/11, 0)", "equivalent_wavevectors": 2, "frequency_cm-1": 18, "speed_km_per_s": 3.1, "lifetime_ps": 71, "percent_of_heat": 1.6}, {"branch": 1, "at": "q = (0, 1/11, −1/11)", "equivalent_wavevectors": 2, "frequency_cm-1": 9, "speed_km_per_s": 2.0, "lifetime_ps": 180, "percent_of_heat": 1.5}, {"branch": 3, "at": "q = (1/13, 0, 0)", "equivalent_wavevectors": 2, "frequency_cm-1": 17, "speed_km_per_s": 3.5, "lifetime_ps": 64, "percent_of_heat": 1.5}, {"branch": 3, "at": "q = (0, 0, 1/11)", "equivalent_wavevectors": 2, "frequency_cm-1": 17, "speed_km_per_s": 3.3, "lifetime_ps": 68, "percent_of_heat": 1.4}, {"branch": 3, "at": "q = (1/13, 0, −1/11)", "equivalent_wavevectors": 2, "frequency_cm-1": 19, "speed_km_per_s": 3.5, "lifetime_ps": 53, "percent_of_heat": 1.3}], "heat_capacity_weighted_anharmonic_linewidth_percent_of_frequency": 2.5, "cubic_forces_at_classical_thermal_displacements_percent_of_harmonic": 27, "four_phonon_percent_of_heat_carrying_phonons_scattering": 16, "tunnelling_percent_of_conductivity": 4}, "structure": {"cell": {"a": 5.882, "b": 5.954, "c": 7.055, "alpha": 113.91, "beta": 114.61, "gamma": 89.97}, "sites": [["Zn", "1a", 0, 0, 0], ["In", "1a", 0.5017, 0.4669, 0.0059], ["Ga", "1a", 0.7282, 0.2311, 0.5031], ["Te", "1a", 0.1091, 0.6143, 0.7198], ["Te", "1a", 0.9141, 0.8721, 0.2844], ["Se", "1a", 0.364, 0.3589, 0.2714], ["Se", "1a", 0.6174, 0.0844, 0.7354]], "relaxed_in": "r²SCAN+rVV10", "starting_structure": "a calculated one from the Open Quantum Materials Database"}, "ground_state": {"method": "r²SCAN+rVV10", "program": "dft", "energy_above_hull_meV_per_atom": 28, "magnetic_order": "none"}, "notes_on_the_results": {"notes": ["The direction of the lowest principal value lies 3° from a.", "The conductivity would be 20% higher without four-phonon scattering, and unchanged in the relaxation-time approximation.", "Our own correction for the longest sound waves, which phono3py's mesh samples poorly, gives 11% of the conductivity.", "The grains' walls are taken to scatter every phonon. The conductivity in grains includes 0.09 W/(m K) of tunnelling, which was calculated again with the walls' scattering added to the modes' widths. The values by axis within one grain include tunnelling.", "Tunnelling isn't calculated again for the mean values without four-phonon scattering and with one isotope of each element, but is held at 0.09 W/(m K).", "By the fitted force constants, the lowest optical mode at Γ is 62 cm⁻¹, with 46% of its kinetic energy on Te (32% on Te1 and 13% on Te2), 20% on In and 19% on Se (11% on Se2); and the lowest mode of the waves that double the cell, at q = (1/2, 1/2, 1/2), is 35 cm⁻¹, with 39% of its kinetic energy on Te (26% on Te2 and 13% on Te1), 20% on Se (14% on Se1), 19% on In and 14% on Ga. Under 40 cm⁻¹ the fit can be off by tens of cm⁻¹, and can hide a weak instability. A mode can be low because its atoms are heavy, so these shares needn't show which atom is held most loosely.", "A separate calculation of its harmonic spectrum, by frozen waves, found no imaginary mode at its own wavevectors."]}, "run_times": {"this_property": ["Drawing of randomly displaced supercells: 1 s on 4 vCPUs (AMD EPYC).", "r²SCAN+rVV10 single point, 208 runs: from 8 s (28 atoms, 9 k-points) to 44 s (35 atoms, 9 k-points) on 16 vCPUs, summing to 60 min.", "r²SCAN+rVV10 single point, 92 runs: from 9 s (21 atoms, 9 k-points) to 60 s (21 atoms, 12 k-points) on 4 vCPUs, summing to 58 min.", "r²SCAN DFPT permittivity and Born charges with their ground state (7 atoms, 96 k-points, 294-point k-mesh for the density and further k-points of its own for the field's response): 3.3 min on 16 vCPUs (Intel Xeon).", "phono3py and FourPhonon, phonon Boltzmann transport with three-phonon scattering and randomly sampled four-phonon processes, after a fit of force constants to given forces (7 atoms, 1,573 three-phonon q-points): 16 min on 16 vCPUs (AMD EPYC).", "Together these used 25 vCPU-hours."]}}